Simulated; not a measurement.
{"formula": "NiPd(BO3)2", "space_group": "R-3", "property": "dielectric response", "method": {"name": "r²SCAN+U (U = 2.4 eV on Ni) finite displacements for the vibrations and the Born charges, by forces and Berry phases, and HSE06 perturbation theory for the electronic permittivity, at 0 K, in its magnetic order and averaged over that order's domains", "program": "dft", "known_error": "In our tests of this method on magnetic insulators in which HSE06 gave a value, most of them with a U, the electronic permittivity was typically 5% from the measured one (12 crystals, whose mean errors reached 10%), and the static one typically 7% (15, many measured at room temperature, whose mean errors reached 21%)."}, "notes": ["Perturbation theory here doesn't take r²SCAN with spin, so the electronic permittivity is HSE06's, on the same structure.", "The indices and the reflectance, at normal incidence, hold well below the gap and above the vibrations, and the polarisability is by Clausius and Mossotti's relation. A single permittivity is a mean over directions, and the single index and the reflectance follow from the mean electronic permittivity. The principal indices are listed lowest first, and the birefringence is their spread.", "Tensors have x along a and y in the plane of a and b, and a Born tensor is that of the atom at its site's listed position, with a row for each direction of the field.", "The listed frequencies are harmonic, at Γ and transverse, with each degenerate set given once. Stability away from Γ wasn't calculated.", "The remaining notes are on the crystal's structure and ground state.", "In our tests on oxides of divalent Mn or Ni, the gap in r²SCAN with a U was mostly too narrow, by up to 1.8 eV.", "r²SCAN+U can choose the wrong magnetic order, or give one to a crystal that really has none."], "structure": {"cell": {"a": 4.63, "c": 14.526}, "sites": [["Ni", "3a", 0, 0, 0], ["Pd", "3b", 0, 0, 0.5], ["B", "6c", 0, 0, 0.2454], ["O", "18f", 0.003, 0.298, 0.2477]], "relaxed_in": "r²SCAN+U (U = 2.4 eV on Ni)", "starting_structure": "a guess, made by putting other elements into another crystal's structure, and relaxing or resizing it with learned potentials"}, "values": {"static_permittivity": 8.5, "electronic_permittivity": 5.5, "ionic_permittivity": 3.0, "refractive_index": 2.34, "principal_refractive_indices": [2.136, 2.442, 2.442], "birefringence": 0.306, "reflectance_below_the_gap": 0.162, "electronic_polarisability_Å3_per_formula_unit": 12.9, "static_permittivity_tensor": [[8.99, 0, 0], [0, 8.99, 0], [0, 0, 7.52]], "electronic_permittivity_tensor": [[5.96, 0, 0], [0, 5.96, 0], [0, 0, 4.56]], "born_charges_e": [{"site": "Ni", "mean": 2.33, "tensor": [[2.02, -0.37, 0], [0.37, 2.02, 0], [0, 0, 2.94]]}, {"site": "Pd", "mean": 3.12, "tensor": [[3.44, 0.13, 0], [-0.13, 3.44, 0], [0, 0, 2.5]]}, {"site": "B", "mean": 2.36, "tensor": [[3.17, 1.31, 0], [-1.31, 3.17, 0], [0, 0, 0.74]]}, {"site": "O", "mean": -1.7, "tensor": [[-1.41, -0.09, 0.36], [0.71, -2.52, 0.61], [0.25, 0.37, -1.15]]}], "infrared_active_frequencies_cm-1": [236, 239, 264, 312, 463, 473, 683, 710, 954, 1229], "permittivity_that_each_adds": [0.66, 0.25, 0.1, 0.05, 0.65, 0.06, 0.17, 0.2, 0.0, 0.84], "other_optical_frequencies_cm-1": [283, 350, 424, 466, 650, 716, 924, 1281], "highest_polar_longitudinal_frequency_cm-1": 1356}, "ground_state": {"method": "r²SCAN+U", "program": "dft", "energy_above_hull_meV_per_atom": 0, "magnetic_order": "antiferromagnetic"}, "notes_on_the_results": {"notes": ["Of the 3.00 that the ions add to the mean permittivity, 0.84 comes from the vibration at 1229 cm⁻¹ (kinetic energy 71% B and 29% O), 0.66 from that at 236 cm⁻¹ (73% Ni and 20% O) and 0.65 from that at 463 cm⁻¹ (48% O, 33% Pd and 14% B). The polar vibrations' mean frequency, weighted by what each adds and taken over inverse squares, is 362 cm⁻¹.", "The lowest optical vibration's kinetic energy is 73% Ni and 20% O, and the highest one's 72% B and 28% O.", "The structure's symmetry forbids piezoelectricity.", "For comparison, the crystal was relaxed again and calculated wholly in PBEsol, with a U of 6.2 eV on Ni. Its volume there is 0.3% smaller. Its gap on the k-mesh is then 1.67 eV. That gives a mean electronic permittivity of 6.80 and a static one of 9.79, with the lowest vibration at 229 cm⁻¹. That relaxation, and any run in PBEsol with phonons or Berry phases, count in this record's times, but not in its values."]}, "run_times": {"this_property": ["r²SCAN+U finite-difference Γ-point phonons with their ground state (20 atoms, 90 k-points, spin-polarised): 18 min on 16 vCPUs (Intel Xeon).", "r²SCAN+U single point with Berry-phase polarisation, 31 runs (20 atoms, 168 k-points, spin-polarised): 23 to 83 s each on 16 vCPUs, summing to 27 min.", "HSE06 single point (20 atoms, 24 k-points, spin-polarised): 26 s on 16 vCPUs (Intel Xeon).", "HSE06 DFPT permittivity and Born charges with their ground state (20 atoms, 24 k-points, further k-points of its own for the field's response, spin-polarised): 17 min on 16 vCPUs (Intel Xeon).", "PBEsol+U single point (20 atoms, 60 k-points, spin-polarised): 26 s on 4 vCPUs (Intel Xeon).", "PBEsol+U single point (20 atoms, 224 k-points, spin-polarised): 21 s on 16 vCPUs (Intel Xeon).", "PBEsol+U relaxation (20 atoms, 60 k-points, spin-polarised, 6 steps): 14 s on 16 vCPUs (Intel Xeon).", "PBEsol+U single point with band energies, 3 runs (20 atoms, 224 k-points, spin-polarised): from 32 s (bands at 121 k-points) to 49 s (bands at 219 k-points) on 16 vCPUs (Intel Xeon), summing to 2.1 min.", "PBEsol+U DFPT Γ-point phonons, permittivity and Born charges with their ground state (20 atoms, 90 k-points, further k-points of its own for the field's response, spin-polarised): 3.1 min on 16 vCPUs (Intel Xeon).", "Together these used 18 vCPU-hours."]}}